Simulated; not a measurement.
{"reaction": "[FeF₄(H₂O)₂]⁻ + e⁻ ⇌ [FeF₄(H₂O)₂]²⁻", "what": "Reduction of Fe(III) with 4 × fluoride, at a net charge of −1, to Fe(II), with no proton", "ligand": {"name": "fluoride", "as_a_neutral_molecule": "HF", "SMILES_without_its_movable_protons,_and_with_its_donors_numbered": "[F-:1]"}, "about": "An equilibrium in water at 25 °C and infinite dilution, of the sort that decides what wet etches, cleans and polishes dissolve and keep in solution. A complex here has one central atom, and is given in its lowest form found, with whatever number of bound waters that has. Ions and ligands are crossed to fill series, so many of these species would really precipitate, polymerise or react further, or form too slowly to be seen, and none of that is considered.", "series": ["Reduction of M(III) with 4 × fluoride, at a net charge of −1, to M(II), with no proton", "Reduction of Fe(III) with 4 × L, at a net charge of −1, to Fe(II), with no proton", "Reduction of Fe(III) with n × fluoride, at a net charge of +3 − n, to Fe(II), with no proton", "Reduction of Fe(III) with 4 × fluoride, at a net charge of q, to Fe(II), with no proton"], "method": {"solvent": "There are two models of the water, both inside a continuum. The fuller one gives each solute 12 explicit outer waters, beyond any that are bound to its centre. The other has no outer waters. The continuum has no hydrogen bonds, and hydrates small or highly charged ions too weakly, so without outer waters a reaction that neutralises charge is often too favourable by many powers of ten.", "structures": "The learned potential OrbMol-v2, with a cheap continuum and corrections from DFT, searched the number of bound waters, the donors, the protons' places, the shape and the conformation. The lowest forms were then relaxed in B3LYP-D4 by PySCF, in C-PCM water with SMD's radii, with def2-SVP on H to F, def2-TZVP on heavier atoms (less the main groups' f functions), and diffuse functions on N, chalcogens and halogens. They were ranked by their free energy in ωB97M-V, the main method, less 8 kJ/mol for each bound water, which is our estimate of its gain from outer waters. The lowest was given outer waters, as were any close second and any likely form with one or two more bound waters, which may last only among outer ones. The lowest of those was then taken, by that method and the potential's vibrations, or by DFT's own where those were in doubt. It's used in every method. The model with no outer waters uses the form from which that cluster was begun, which needn't be its own lowest. Except under its clusters, a species is described below as it is with no outer waters.", "outer_waters": "The learned potential searched about 250 arrangements of the outer waters on that form, and B3LYP-D4 relaxed the whole of the likeliest cluster in which the solute keeps its protons and ligands. Its vibrations are from one-sided differences of DFT's forces, less the potential's estimate of their anharmonic error. A solute X has the chemical potential of X(H₂O)₁₂, less that of (H₂O)₁₂ at a twelfth of the liquid's concentration. One minimum so stands for the liquid's many arrangements. Bound waters may come off as it relaxes, which leaves more than 12 outer ones, and those further ones are subtracted at water's own chemical potential. The solute's conformation isn't searched again among the waters, so it may keep an inner hydrogen bond that they would really open. A free ligand, or an ion with only water's ligands, usually has the mean of two or three independent searches. Any CCSD(T) value with outer waters is ωB97M-V's, plus what CCSD(T) changes in the reaction without them, in which each proton is for this counted as H₃O⁺ less H₂O. There is none if a species has another form among the waters.", "free_energies": "All methods share the terms for nuclear motion: a rigid rotor with B3LYP-D4's unscaled harmonic vibrations, from differences of its forces, with Grimme's free-rotor entropy for modes under about 100 cm⁻¹. Small imaginary wavenumbers, which waters' nearly free turns often give, count as real. The terms include the spin's multiplicity and the symmetry number, which for a complex and its clusters is that of its donors on the nearest ideal polyhedron, halved if it's chiral and its ligand isn't. A linear complex has the whole molecule's, if that is larger. Other forms, conformers and orbital degeneracy aren't counted. Solutes are at 1 mol/L, and water is the pure liquid.", "stand_ins": "So it searched again, with a closed-shell element standing in for the centre, for the forms and outer waters of [FeF₄(H₂O)₂]⁻, and for the forms and outer waters of [FeF₄]²⁻. DFT relaxed both results with the real element, and the second was taken if it was clearly lower or a new form.", "energies": "Final energies are single points by PySCF, in the def2-TZVPD basis with density fitting, in SMD's continuum of water at 25 °C, with SMD18's radii for Br and I and at least 2 Å for each metal. Elements past Kr have def2's scalar-relativistic core potentials, and there is no other relativity, no spin–orbit coupling and no counterpoise correction. The second continuum is C-PCM, with 1.2 times the van der Waals radii (1.32 Å for H, and at least 2.4 Å for metals) and no surface tensions. The values in a vacuum are on the same structures. There most ions with two or more negative charges don't bind their last electrons, which only the basis holds in. Open shells are unrestricted. Several fillings of the centre's open shell were tried where its levels lie close.", "water": "With outer waters, a water molecule's chemical potential is the step from (H₂O)₁₂ to (H₂O)₁₃, by the means of about 16 searches of each. Without them, it's that of one molecule in the continuum, at 55.34 mol/L.", "protons": "With outer waters, the proton's chemical potential is calculated, as the step from (H₂O)₁₂ to H⁺(H₂O)₁₂. Without them it isn't calculated: its hydration free energy is −1112.5 kJ/mol, which Tissandier and colleagues derived from measurements (as given by Kelly, Cramer and Truhlar, J. Phys. Chem. B 111, 408).", "electrons": "The electron is at the standard hydrogen electrode, with H₂ gas at 1 bar calculated in the same method.", "properties": "Charges, spins and Wiberg's bond orders are of ωB97M-V's orbitals in SMD, in intrinsic atomic orbitals that are built on the free atoms' Hartree–Fock orbitals. The frontier levels are that calculation's too, where the lowest empty one is often a diffuse state, and the dipole is about the centre of mass.", "tests": "Of 464 species that were searched again with twice the starts, 13 came out over 14 kJ/mol lower with outer waters, which is 2.5 powers of ten in a constant, and 13 as much higher. The largest fall was 25 kJ/mol. Of 925 searches of outer waters on ions that had several, 1 ended over 25 kJ/mol above their middle one, or the lower of two. Such a stray is left out, but wouldn't be noticed in a complex with a ligand, which nearly always has only one. In 189 reactions with no outer waters, ωB97M-V/def2-QZVPPD was 2.9 kJ/mol from the main method on average (4.2% of their free energies' mean size). In 189 reactions with no outer waters, ωB97M-V by Psi4 was 0.9 kJ/mol from the main method on average (1.3% of their free energies' mean size).", "runs": "The runs below include those on rival forms, whose warnings needn't apply to the forms that are used."}, "doubts": ["Some of these results are doubtful; see the notes after them."], "results": [{"model": "with 12 outer waters", "equation": "[FeF₄(H₂O)₂]⁻ + e⁻ ⇌ [FeF₄(H₂O)₂]²⁻", "known_error": "Against 76 potentials that were measured, or follow from measured constants, ωB97M-V's values with 12 outer waters were 0.20 V off on average (34% of their mean size), with a mean error of +0.12. The other methods' average misses were: PBE0-D3(BJ) 0.19, r²SCAN-D4 0.31, CCSD(T) 0.08 (on 12). Between like-charged cases that differ only in the ion or the ligand, the 104 changes were off by 35% of their measured mean size, and 96% of the 83 of 0.2 V or more had the right sign. Within one oxidation state, the 46 changes were off by 14% of their measured mean size, and 100% of the 35 of 0.2 V or more had the right sign. The check of ωB97M-V, whose marks were 0.3 V, 50% and 85%, was passed. For the 4 with this case's charges, the mean error was +0.44. For the 5 with this ion, the mean error was +0.23, with a standard deviation of 0.18. Too few have this ligand to give an error for those.", "scatter": "Independent searches of one solute's outer waters scatter by about 6 kJ/mol, which here is a standard deviation of about 0.08 in the value.", "standard potential against the hydrogen electrode, in V": {"ωB97M-V": 0.16, "PBE0-D3(BJ)": 0.04, "r²SCAN-D4": -0.45}, "agreement": "The 3 methods differ in sign, and span 0.61, or 381% of ωB97M-V's value. They share the structures and the model of the water, whose errors aren't in that spread."}, {"model": "with no outer waters", "equation": "[FeF₄(H₂O)₂]⁻ + e⁻ ⇌ [FeF₄]²⁻ + 2 H₂O", "known_error": "Against 76 potentials that were measured, or follow from measured constants, ωB97M-V's values with no outer waters were 0.47 V off on average (83% of their mean size), with a mean error of +0.43. The other methods' average misses were: PBE0-D3(BJ) 0.36, r²SCAN-D4 0.27, LC-ωPBE-D3(BJ) 0.44, CCSD(T) 0.29 (on 12). Between like-charged cases that differ only in the ion or the ligand, the 104 changes were off by 29% of their measured mean size, and 99% of the 83 of 0.2 V or more had the right sign. Within one oxidation state, the 46 changes were off by 18% of their measured mean size, and 100% of the 35 of 0.2 V or more had the right sign. The check of ωB97M-V, whose marks were 0.3 V, 50% and 85%, was missed. For the 4 with this case's charges, the mean error was +0.18. For the 5 with this ion, the mean error was +0.36, with a standard deviation of 0.45. Too few have this ligand to give an error for those.", "standard potential against the hydrogen electrode, in V": {"ωB97M-V": -0.23, "PBE0-D3(BJ)": -0.45, "r²SCAN-D4": -1.0, "LC-ωPBE-D3(BJ)": -0.13}, "agreement": "The 4 methods agree in sign, and span 0.87, or 378% of ωB97M-V's value. They share the structures and the model of the water, whose errors aren't in that spread.", "in_another_continuum": {"ωB97M-V in C-PCM": -0.28}}], "free_energy's_parts_kJ_per_mol, with H₂ as the reductant": {"ωB97M-V energy in a vacuum": 1786.5, "ωB97M-V SMD solvation": -576.6, "the protons' cited hydration": -1112.5, "B3LYP-D4 nuclear motion, with spin and symmetry": -74.7, "total with no outer waters": 22.6, "ωB97M-V change to the model with outer waters": -38.3, "total with 12 outer waters": -15.7}, "species": [{"species": "[FeF₄(H₂O)₂]⁻", "spin": "sextet", "spins_tried": ["sextet"], "ωB97M-V_⟨S²⟩": 8.755, "coordination_number": 6, "shape": "octahedral", "opposite_each_other": ["F and F", "F and H₂O", "F and H₂O"], "bonds_to_the_centre": [{"donor": "F", "B3LYP-D4_lengths_Å": [1.892, 1.893, 1.909, 1.909], "ωB97M-V_bond_orders": [0.38, 0.38, 0.34, 0.34]}, {"donor": "H₂O", "B3LYP-D4_lengths_Å": [2.247, 2.248], "ωB97M-V_bond_orders": [0.14, 0.14]}], "ωB97M-V_charges_e": {"Fe": 1.97, "F, on average": -0.78, "H₂O, on average": 0.07}, "ωB97M-V_spin_on_the_centre": 4.35, "most_positive_proton": {"on": "O", "ωB97M-V_charge_e": 0.427, "B3LYP-D4_bond_length_Å": 0.971}, "ωB97M-V_levels_eV": {"highest filled": -10.831, "lowest empty": -0.142}, "ωB97M-V_dipole_D": 13.6, "ωB97M-V_SMD_solvation_energy_kJ_per_mol": -369.4, "B3LYP-D4_zero_point_energy_kJ_per_mol": 144.5, "symmetry_number": 2, "searched": {"relaxations by the learned potential": 704, "constitutions ranked by DFT": 17, "forms that DFT began to relax": 16}, "other_forms": [{"form": "[FeF₄(H₂O)]⁻", "spin": "sextet", "shape": "trigonal bipyramidal", "donors": {"F": 4, "H₂O": 1}, "free_energy_above_it_with_no_outer_waters_kJ_per_mol": {"ωB97M-V": 1.9, "PBE0-D3(BJ)": -4.5, "r²SCAN-D4": 0.8, "LC-ωPBE-D3(BJ)": -5.8}}, {"form": "[FeF₄]⁻", "spin": "sextet", "shape": "tetrahedral", "donors": {"F": 4}, "free_energy_above_it_with_no_outer_waters_kJ_per_mol": {"ωB97M-V": -1.9, "PBE0-D3(BJ)": -13.7, "r²SCAN-D4": -2.8, "LC-ωPBE-D3(BJ)": -17.3}}], "B3LYP-D4_harmonic_wavenumbers_cm⁻¹": "47 100 110 116 119 160 174 194 195 205 213 226 243 386 417 439 463 479 505 517 551 1559 1567 3752 3755 3830 3832", "B3LYP-D4_atoms_Å": "Fe 0.000 0.000 0.000; F 0.370 1.212 -1.406; F -1.875 -0.154 -0.324; F 1.808 -0.521 0.326; F -0.118 1.275 1.394; O -0.429 -1.619 1.497; O 0.096 -1.691 -1.478; H 0.291 -2.270 1.547; H 0.785 -2.334 -1.242; H -1.222 -2.129 1.265; H -0.732 -2.198 -1.503", "its_clusters_with_outer_waters": [{"hydrogen_bonds_given_to_the_outer_waters": 4, "hydrogen_bonds_taken_from_them": 6, "ωB97M-V_charge_on_them_e": -0.06, "B3LYP-D4_bonds_to_the_centre_Å": {"F": [1.921, 1.921, 1.946, 1.957], "H₂O": [2.107, 2.117]}, "ωB97M-V_chemical_potential_less_that_with_no_outer_waters_kJ_per_mol": -36.6}], "the_first_cluster's_B3LYP-D4_atoms_Å": "Fe 0.000 0.000 0.000; F 0.425 1.649 -0.890; F -1.723 -0.126 -0.840; F 1.794 -0.040 0.780; F -0.780 0.874 1.555; O -0.248 -1.837 1.002; O 0.729 -1.107 -1.650; H 0.386 -2.567 0.771; H 1.648 -1.469 -1.566; H -1.145 -2.230 1.146; H 0.166 -1.900 -1.876; O 4.562 1.773 -2.081; H 3.649 1.745 -2.467; H 5.147 1.499 -2.803; O -0.746 -3.285 -2.246; H -0.408 -4.005 -1.692; H -1.636 -3.063 -1.866; O -1.899 -0.481 5.170; H -1.032 -0.142 4.821; H -1.736 -1.410 5.390; O 3.166 -2.265 -1.330; H 3.645 -2.617 -2.094; H 3.733 -1.543 -0.941; O 1.608 -3.706 0.443; H 1.268 -4.488 -0.017; H 2.214 -3.272 -0.203; O -2.779 -2.681 1.535; H -2.972 -1.818 1.997; H -2.891 -3.377 2.199; O 4.312 -0.165 -0.123; H 4.443 0.532 -0.810; H 3.416 0.005 0.245; O 1.995 1.678 -3.023; H 1.850 0.827 -3.465; H 1.397 1.652 -2.235; O 0.319 0.594 4.015; H 1.054 -0.039 3.851; H -0.054 0.750 3.119; O -3.088 -2.363 -1.212; H -2.661 -1.476 -1.135; H -3.128 -2.654 -0.276; O 2.314 -1.163 3.143; H 2.165 -0.800 2.239; H 3.218 -0.900 3.372; O -3.033 -0.242 2.636; H -2.726 -0.345 3.568; H -2.274 0.195 2.190"}, {"species": "[FeF₄]²⁻", "spin": "quintet", "spins_tried": ["quintet"], "ωB97M-V_⟨S²⟩": 6.015, "coordination_number": 4, "shape": "distorted tetrahedral", "bonds_to_the_centre": [{"donor": "F", "B3LYP-D4_lengths_Å": [1.967, 1.968, 1.968, 1.968], "ωB97M-V_bond_orders": [0.25, 0.25, 0.25, 0.25]}], "ωB97M-V_charges_e": {"Fe": 1.42, "F, on average": -0.85}, "ωB97M-V_spin_on_the_centre": 3.75, "ωB97M-V_levels_eV": {"highest filled": -7.343, "lowest empty": 0.996}, "ωB97M-V_dipole_D": 0.02, "ωB97M-V_SMD_solvation_energy_kJ_per_mol": -884.5, "B3LYP-D4_zero_point_energy_kJ_per_mol": 13.6, "B3LYP-D4_symmetric_stretch_of_the_bonds_to_the_centre_cm⁻¹": 420, "symmetry_number": 12, "searched": {"relaxations by the learned potential": 704, "constitutions ranked by DFT": 14, "forms that DFT began to relax": 17}, "B3LYP-D4_harmonic_wavenumbers_cm⁻¹": "62 121 156 159 168 336 420 421 422", "B3LYP-D4_atoms_Å": "Fe 0.000 0.000 0.000; F 0.355 1.638 1.031; F -0.143 -0.519 -1.893; F -1.900 -0.202 0.472; F 1.693 -0.922 0.392", "forms_compared_with_outer_waters": {"about": "Each is from its own search, and as DFT left it. Their free energies are by ωB97M-V and the learned potential's vibrations, and are unsure by about 10 kJ/mol. ", "forms": [{"form": "[FeF₄(H₂O)₂]²⁻", "spin": "quintet", "shape": "octahedral", "donors": {"F": 4, "H₂O": 2}, "free_energy_kJ_per_mol": 0}, {"form": "[FeF₄]²⁻", "spin": "quintet", "shape": "tetrahedral", "donors": {"F": 4}, "free_energy_kJ_per_mol": 1}]}, "its_clusters_with_outer_waters": [{"its_form_in_this_cluster": {"form": "[FeF₄(H₂O)₂]²⁻", "spin": "quintet", "shape": "octahedral", "donors": {"F": 4, "H₂O": 2}}, "hydrogen_bonds_given_to_the_outer_waters": 4, "hydrogen_bonds_taken_from_them": 9, "ωB97M-V_charge_on_them_e": -0.49, "B3LYP-D4_bonds_to_the_centre_Å": {"F": [2.04, 2.085, 2.101, 2.131], "H₂O": [2.214, 2.258]}, "ωB97M-V_chemical_potential_less_that_with_no_outer_waters_kJ_per_mol": -100.0}], "the_first_cluster's_B3LYP-D4_atoms_Å": "Fe 0.000 0.000 0.000; F 0.166 1.843 0.994; F -1.361 0.956 -1.257; F -1.573 -0.582 1.315; F 1.328 -1.081 1.110; O 1.718 0.384 -1.344; H 2.420 0.970 -0.982; H 1.555 0.673 -2.270; O -0.276 -1.861 -1.249; H -0.941 -2.424 -0.791; H -0.659 -1.596 -2.114; O 0.900 1.676 3.493; H 0.369 0.890 3.752; H 0.608 1.822 2.555; O -1.241 -0.469 -3.487; H -0.440 -0.059 -3.870; H -1.421 0.113 -2.709; O -0.252 3.106 -2.413; H -0.723 2.364 -1.964; H 0.407 3.396 -1.741; O 1.446 3.682 -0.260; H 0.913 3.010 0.258; H 2.329 3.259 -0.297; O 1.529 6.081 1.058; H 1.505 5.220 0.570; H 1.568 6.755 0.364; O -0.739 -0.591 3.779; H -1.088 -0.588 2.843; H -1.518 -0.456 4.338; O 3.613 1.925 -0.027; H 4.551 1.860 -0.257; H 3.506 1.446 0.841; O 1.027 1.233 -3.893; H 1.688 1.561 -4.521; H 0.604 2.036 -3.489; O 3.113 0.496 2.222; H 2.514 -0.167 1.792; H 2.482 0.990 2.796; O -1.845 -3.105 0.686; H -1.857 -2.152 0.968; H -1.010 -3.432 1.088; O 0.709 -3.533 1.792; H 1.281 -4.121 1.277; H 0.984 -2.613 1.532; O -3.693 1.709 -0.250; H -4.093 2.265 -0.934; H -2.825 1.430 -0.631"}], "notes_on_the_results": {"doubts": ["[FeF₄]²⁻: In a cluster with outer waters: It has an imaginary wavenumber of 112i cm⁻¹, which was counted as real, so it may not be a minimum."]}, "run_times": ["a search by a learned potential (OrbMol-v2, with a cheap continuum), with single points by B3LYP-D4 in C-PCM water in PySCF, 3 runs (3 to 11 atoms): 18 to 77 s each on 8 vCPUs (AMD EPYC).", "relaxation of the likeliest forms by B3LYP-D4 in C-PCM water, in PySCF, 5 runs (8 to 11 atoms): 91 to 552 s each on 8 vCPUs (AMD EPYC, Intel Xeon).", "a search by a learned potential (OrbMol-v2, with a cheap continuum), with single points and forces by B3LYP-D4 in C-PCM water in PySCF, 2 runs (11 atoms): 159 to 195 s each on 8 vCPUs (AMD EPYC, Intel Xeon).", "a search by a learned potential (OrbMol-v2, with a cheap continuum and a closed-shell stand-in for the centre), with single points by B3LYP-D4 in C-PCM water in PySCF, 2 runs (8 atoms): 58 to 92 s each on 8 vCPUs (AMD EPYC, Intel Xeon).", "relaxation of the likeliest forms by B3LYP-D4 in C-PCM water, in PySCF, 3 runs (3 to 5 atoms): 17 to 146 s each on 4 vCPUs (AMD EPYC).", "a search by a learned potential (OrbMol-v2, with a cheap continuum and a closed-shell stand-in for the centre), with single points and forces by B3LYP-D4 in C-PCM water in PySCF, 2 runs (11 atoms): 101 to 168 s each on 8 vCPUs (AMD EPYC).", "vibrations by B3LYP-D4 in C-PCM water, in PySCF, 5 runs (2 to 8 atoms): 5 to 177 s each on 4 vCPUs (AMD EPYC, Intel Xeon).", "def2-TZVPD single points in PySCF, in four functionals in SMD water, and in ωB97M-V also in C-PCM and a vacuum, 7 runs (2 to 11 atoms): 5 to 292 s each on 4 vCPUs (AMD EPYC).", "vibrations by B3LYP-D4 in C-PCM water, in PySCF (11 atoms): 123 s on 16 vCPUs (Intel Xeon).", "a search of outer waters by a learned potential (OrbMol-v2, with a cheap continuum), 4 runs (41 to 47 atoms): 640 to 857 s each on 32 vCPUs (AMD EPYC).", "relaxation with outer waters by B3LYP-D4 in C-PCM water, in PySCF, 8 runs (41 to 47 atoms): 960 to 2,197 s each on 16 vCPUs (AMD EPYC, Intel Xeon).", "a search of outer waters by a learned potential (OrbMol-v2, with a cheap continuum), with a closed-shell stand-in for the centre, 4 runs (41 to 47 atoms): 404 to 1,201 s each on 32 vCPUs (AMD EPYC, Intel Xeon).", "def2-TZVPD single points in PySCF, in three functionals in SMD water, 4 runs (41 to 47 atoms): 676 to 1,399 s each on 16 vCPUs (AMD EPYC, Intel Xeon).", "vibrations with outer waters by B3LYP-D4 in C-PCM water, in PySCF, 4 runs (47 atoms): 1,709 to 1,980 s each on 32 vCPUs (AMD EPYC, Intel Xeon).", "a search for forms with more bound waters by a learned potential (OrbMol-v2, with a cheap continuum), with single points by B3LYP-D4 in C-PCM water in PySCF (11 atoms): 49 s on 8 vCPUs (Intel Xeon).", "relaxation by B3LYP-D4 in C-PCM water, in PySCF (2 atoms): 17 s on 4 vCPUs (AMD EPYC)."]}